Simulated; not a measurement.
{"material": "amorphous In₀.₅Y₀.₅O₁.₂₉N₀.₁₄ on GaN", "family": "amorphous insulators on GaN and silicon carbide", "design": {"channel": "GaN", "host": "In", "guest": "Y", "share": 0.5, "nitrogen": 0.1}, "what": "one cell of amorphous In₀.₅Y₀.₅O₁.₂₉N₀.₁₄", "formula": "In22Y22N6O57", "method": "Quenched from the melt with the learned potential PET-MAD, which also gave the vibrations, and relaxed with its cell in r²SCAN (our DFT code). The gap with vibrations is from one snapshot, so its difference from the gap at rest is noisy. A gap is at Γ. It passes over one filled level for every 20 anions, and up to as many empty ones that are spread over fewer than ten atoms. The optical permittivity is from r²SCAN in VASP.", "check_against_measurements": {"summary": "Barriers for holes were compared with 18 photoemission values from three groups, mostly of simple oxides on GaN. A change of insulator within one group's values was 0.63 eV off, against 1.03 eV for predicting no change, but among the metal oxides alone it was hardly better than predicting no change. Barriers for electrons failed the same check (1.6 eV off, no better than no change), and oxynitrides, the interface's own dipole and the other properties are unchecked.", "properties": {"barrier for holes": {"bar": "missed, with an error in a change of 0.63 eV, where 0.5 was allowed and predicting no change gives 1.03", "least_change_taken_as_resolved": "0.65 eV"}}, "failed": {"barrier for electrons": "an error in a change of 1.63 eV, against a bar of 0.50 and 1.60 for predicting no change"}}, "known_limit": "Against 12 measured cases on GaN and SiC, ten of this method's conduction edges were within about 0.8 eV, as often high as low. MgO's was about 3 eV too low, and that of an oxide of Al and Ti 1.5 eV too high. So a change in the barrier for electrons between insulators was no better than predicting none.", "caveats": ["By our own rule, a cell is partly crystallised if its cations' strongest Bragg peak is over half a perfect crystal's. Glassy ones have 0.15 to 0.4 of it, and some lie between.", "The hybrid's gaps of these glasses can miss those of real films by about 2 eV either way. Silica's is 9.9 eV against a measured 8.9 (Afanas'ev and Stesmans, 2000), and MgO's barriers on GaN are 2.3 eV for holes and 0.1 for electrons, against a measured 1.2 and 2.8 (Supardan and colleagues, 2019)."], "quench_ps": 13.8, "partly_crystallised": false, "density_g_cm3": 5.714, "optical_permittivity_zz": 4.305, "gap_ev": {"r2scan": 2.064, "hse06": 2.897, "dielectric_dependent_pbe0": 3.475, "dielectric_dependent_pbe0_with_vibrations": 3.383}, "cations": {"In": {"anions_around": 5.0, "median_bond_angstrom": 2.173}, "Y": {"anions_around": 6.182, "median_bond_angstrom": 2.295}}, "largest_force_left_ev_angstrom": 0.044, "structure_from_learned_potential": {"lattice_angstrom": [[11.691, 0.0, 0.0], [0.0, 11.691, 0.0], [0.0, 0.0, 11.691]], "sites_fractional": [["Y", 0.9995, 0.8911, 0.7392], ["In", 0.2123, 0.7691, 0.5578], ["Y", 0.0669, 0.7701, 0.2788], ["O", 0.5815, 0.7565, 0.8402], ["In", 0.3902, 0.3538, 0.1366], ["O", 0.4972, 0.043, 0.0663], ["In", 0.4847, 0.6372, 0.9445], ["Y", 0.9239, 0.3816, 0.1922], ["O", 0.197, 0.4451, 0.7489], ["O", 0.031, 0.2365, 0.1723], ["O", 0.8957, 0.9899, 0.5815], ["Y", 0.3387, 0.3683, 0.8705], ["Y", 0.3898, 0.5219, 0.6255], ["O", 0.5323, 0.6325, 0.3703], ["O", 0.7532, 0.3164, 0.1079], ["O", 0.1017, 0.17, 0.6963], ["O", 0.2209, 0.22, 0.9053], ["N", 0.81, 0.7753, 0.6634], ["In", 0.5154, 0.9498, 0.4698], ["Y", 0.7354, 0.9666, 0.7095], ["In", 0.7491, 0.7059, 0.8249], ["In", 0.8632, 0.8828, 0.4436], ["O", 0.9436, 0.9174, 0.2903], ["O", 0.6331, 0.5734, 0.0233], ["Y", 0.3664, 0.7073, 0.3295], ["O", 0.9296, 0.473, 0.0349], ["O", 0.9271, 0.6673, 0.1975], ["In", 0.3554, 0.1008, 0.9599], ["Y", 0.0112, 0.4544, 0.8321], ["O", 0.3319, 0.706, 0.6789], ["O", 0.9769, 0.7247, 0.4518], ["Y", 0.2526, 0.6418, 0.0728], ["O", 0.6, 0.3265, 0.4487], ["N", 0.8287, 0.2475, 0.3538], ["O", 0.7175, 0.506, 0.2747], ["O", 0.0886, 0.3234, 0.5], ["In", 0.2268, 0.6388, 0.8045], ["O", 0.108, 0.7747, 0.0932], ["In", 0.7521, 0.4446, 0.9747], ["Y", 0.4379, 0.8453, 0.7477], ["O", 0.9642, 0.4844, 0.655], ["O", 0.739, 0.7615, 0.3765], ["O", 0.0909, 0.7149, 0.6936], ["N", 0.1315, 0.9638, 0.8517], ["Y", 0.7903, 0.2135, 0.7849], ["In", 0.8557, 0.6155, 0.3465], ["O", 0.4054, 0.5382, 0.8177], ["O", 0.661, 0.1308, 0.6625], ["O", 0.789, 0.5522, 0.5035], ["O", 0.2719, 0.6148, 0.4797], ["In", 0.0039, 0.139, 0.5471], ["Y", 0.0472, 0.1435, 0.8972], ["O", 0.7103, 0.9955, 0.4155], ["O", 0.6941, 0.0611, 0.8937], ["O", 0.8929, 0.0394, 0.8061], ["O", 0.2998, 0.1484, 0.5685], ["O", 0.1135, 0.5922, 0.9336], ["N", 0.4022, 0.0366, 0.7909], ["O", 0.2215, 0.8342, 0.3736], ["Y", 0.9123, 0.3874, 0.5021], ["In", 0.9352, 0.65, 0.6153], ["O", 0.4032, 0.3188, 0.7002], ["O", 0.1326, 0.9362, 0.5995], ["In", 0.3961, 0.985, 0.1972], ["Y", 0.1831, 0.4682, 0.3841], ["In", 0.7131, 0.1704, 0.4875], ["O", 0.987, 0.4768, 0.3467], ["O", 0.5142, 0.2832, 0.2353], ["O", 0.4336, 0.678, 0.1423], ["O", 0.3234, 0.3937, 0.4943], ["O", 0.3294, 0.4761, 0.0335], ["O", 0.8566, 0.2355, 0.5997], ["In", 0.6678, 0.9311, 0.2468], ["Y", 0.6199, 0.6681, 0.1923], ["In", 0.6833, 0.318, 0.2722], ["Y", 0.8072, 0.9542, 0.0012], ["O", 0.563, 0.57, 0.5977], ["O", 0.0782, 0.099, 0.3818], ["O", 0.3629, 0.9023, 0.5603], ["Y", 0.9169, 0.0958, 0.2381], ["N", 0.4971, 0.8786, 0.3025], ["O", 0.21, 0.6165, 0.2536], ["O", 0.4469, 0.2621, 0.9918], ["O", 0.7073, 0.8191, 0.1154], ["O", 0.6759, 0.3132, 0.886], ["In", 0.1837, 0.1709, 0.2318], ["In", 0.475, 0.1566, 0.6721], ["In", 0.621, 0.4974, 0.4432], ["Y", 0.6239, 0.1795, 0.0251], ["O", 0.9401, 0.2902, 0.8625], ["O", 0.5216, 0.1238, 0.494], ["O", 0.3333, 0.1045, 0.3247], ["O", 0.5872, 0.8751, 0.6212], ["N", 0.248, 0.0442, 0.1088], ["O", 0.8414, 0.5639, 0.8621], ["In", 0.2167, 0.3034, 0.6259], ["In", 0.1313, 0.9338, 0.0254], ["O", 0.973, 0.0306, 0.0536], ["O", 0.8812, 0.8045, 0.9081], ["In", 0.2329, 0.0411, 0.721], ["Y", 0.9556, 0.6626, 0.0182], ["Y", 0.661, 0.7182, 0.5466], ["Y", 0.4154, 0.2549, 0.4077], ["O", 0.3333, 0.7405, 0.9209], ["Y", 0.2339, 0.0078, 0.452], ["O", 0.2677, 0.3315, 0.2662], ["O", 0.7437, 0.0655, 0.1519]]}, "structure_after_r2scan": {"lattice_angstrom": [[11.63, 0.052, 0.335], [0.052, 11.686, 0.077], [0.335, 0.077, 11.724]], "sites_fractional": [["Y", 0.9945, 0.8921, 0.7442], ["In", 0.2095, 0.7705, 0.5572], ["Y", 0.0692, 0.7736, 0.2826], ["O", 0.5835, 0.7371, 0.8107], ["In", 0.399, 0.3622, 0.1349], ["O", 0.4964, 0.0404, 0.0612], ["In", 0.485, 0.6229, 0.9252], ["Y", 0.9268, 0.3858, 0.2009], ["O", 0.1987, 0.443, 0.7419], ["O", 0.0333, 0.2374, 0.1779], ["O", 0.8878, 0.9913, 0.587], ["Y", 0.3373, 0.3661, 0.8667], ["Y", 0.3741, 0.5176, 0.6152], ["O", 0.5068, 0.5818, 0.3174], ["O", 0.7627, 0.3141, 0.1092], ["O", 0.0954, 0.1681, 0.6981], ["O", 0.2145, 0.2215, 0.9061], ["N", 0.8166, 0.7769, 0.6881], ["In", 0.5218, 0.9464, 0.4719], ["Y", 0.7286, 0.9694, 0.7174], ["In", 0.7532, 0.7049, 0.855], ["In", 0.8583, 0.883, 0.4527], ["O", 0.9394, 0.9172, 0.2936], ["O", 0.6476, 0.5862, 0.9969], ["Y", 0.3668, 0.7037, 0.3243], ["O", 0.9353, 0.477, 0.0418], ["O", 0.9344, 0.6705, 0.2074], ["In", 0.3534, 0.0982, 0.9601], ["Y", 0.0181, 0.4553, 0.8304], ["O", 0.329, 0.7077, 0.6707], ["O", 0.9739, 0.726, 0.4589], ["Y", 0.261, 0.6499, 0.0714], ["O", 0.5922, 0.3346, 0.4406], ["N", 0.828, 0.2512, 0.3551], ["O", 0.7321, 0.5097, 0.2696], ["O", 0.0854, 0.317, 0.499], ["In", 0.2281, 0.6437, 0.8048], ["O", 0.1127, 0.7767, 0.0937], ["In", 0.7713, 0.4364, 0.9723], ["Y", 0.4315, 0.8434, 0.7468], ["O", 0.9707, 0.4836, 0.6526], ["O", 0.7306, 0.7583, 0.4083], ["O", 0.0894, 0.7152, 0.7005], ["N", 0.1259, 0.9625, 0.8533], ["Y", 0.7842, 0.2145, 0.7877], ["In", 0.8536, 0.6198, 0.3568], ["O", 0.3989, 0.5354, 0.8032], ["O", 0.6572, 0.1344, 0.6647], ["O", 0.7799, 0.5462, 0.5129], ["O", 0.2634, 0.6127, 0.4781], ["In", 0.003, 0.1374, 0.5486], ["Y", 0.0417, 0.1475, 0.8954], ["O", 0.7151, 0.9982, 0.4122], ["O", 0.6899, 0.0662, 0.897], ["O", 0.89, 0.041, 0.8133], ["O", 0.2988, 0.1474, 0.566], ["O", 0.1249, 0.5847, 0.9401], ["N", 0.3974, 0.0342, 0.79], ["O", 0.2215, 0.8349, 0.376], ["Y", 0.9092, 0.3891, 0.5078], ["In", 0.9381, 0.651, 0.6273], ["O", 0.4013, 0.3158, 0.6967], ["O", 0.1277, 0.9388, 0.5995], ["In", 0.4002, 0.9779, 0.1976], ["Y", 0.1816, 0.4679, 0.3821], ["In", 0.712, 0.173, 0.4881], ["O", 0.9886, 0.4789, 0.3517], ["O", 0.523, 0.2759, 0.2199], ["O", 0.4323, 0.7011, 0.131], ["O", 0.3168, 0.3889, 0.4893], ["O", 0.3651, 0.492, 0.0253], ["O", 0.8534, 0.235, 0.602], ["In", 0.6746, 0.9221, 0.2529], ["Y", 0.6137, 0.6614, 0.1709], ["In", 0.6844, 0.3201, 0.2725], ["Y", 0.8094, 0.9625, 0.0023], ["O", 0.539, 0.5844, 0.5699], ["O", 0.08, 0.0944, 0.3831], ["O", 0.3615, 0.9067, 0.5636], ["Y", 0.9127, 0.0972, 0.2406], ["N", 0.4994, 0.8736, 0.3075], ["O", 0.2127, 0.619, 0.2516], ["O", 0.437, 0.2599, 0.9915], ["O", 0.7157, 0.8139, 0.1179], ["O", 0.6719, 0.3185, 0.8947], ["In", 0.1861, 0.1708, 0.2315], ["In", 0.4714, 0.1542, 0.6681], ["In", 0.6178, 0.5086, 0.4293], ["Y", 0.6168, 0.183, 0.0357], ["O", 0.9297, 0.2971, 0.8661], ["O", 0.5246, 0.1241, 0.4903], ["O", 0.3381, 0.1068, 0.3189], ["O", 0.591, 0.881, 0.6232], ["N", 0.2491, 0.0362, 0.1135], ["O", 0.8588, 0.5645, 0.8612], ["In", 0.2101, 0.2998, 0.6236], ["In", 0.1308, 0.9387, 0.0267], ["O", 0.9713, 0.0368, 0.0553], ["O", 0.8856, 0.8046, 0.9228], ["In", 0.2308, 0.0373, 0.7185], ["Y", 0.9646, 0.664, 0.0276], ["Y", 0.6678, 0.7101, 0.589], ["Y", 0.4174, 0.2538, 0.4025], ["O", 0.3397, 0.7423, 0.9094], ["Y", 0.2378, 0.0081, 0.4503], ["O", 0.2685, 0.3344, 0.26], ["O", 0.7398, 0.0644, 0.1553]]}, "run_times": ["r²SCAN and HSE06 on the channel's crystal in our DFT code (4 atoms): 11 s on 16 vCPUs (Intel Xeon).", "melt, quench and vibrations of the glass with PET-MAD, 6 runs (107 atoms): 1,765 to 1,894 s each on 4 vCPUs (AMD EPYC).", "r²SCAN relaxation of the glass in our DFT code, 6 runs (107 atoms): 150 to 512 s each on 16 vCPUs (AMD EPYC, Intel Xeon).", "levels of the glass in our DFT code, once with HSE06 and twice with dielectric-dependent PBE0, 6 runs (107 atoms): 291 to 744 s each on 16 vCPUs (AMD EPYC, Intel Xeon).", "melt and quench of the insulator on the channel with PET-MAD, 10 runs (293 atoms): 664 to 1,502 s each on 16 vCPUs (AMD EPYC, Intel Xeon).", "r²SCAN relaxation of the stack in our DFT code, 10 runs (383 atoms): 499 to 1,535 s each on 16 vCPUs (Intel Xeon)."]}